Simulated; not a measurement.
{"formula": "TlSe", "space_group": "I4/mcm", "property": "sound speeds, the Debye temperature, and rough estimates of the thermal conductivity", "method": {"name": "Christoffel's equation for sound, starting from the crystal as relaxed in AM05", "program": "VASP 6.6.1", "run_in": "AM05", "by_quantity": ["Debye temperature, longitudinal speed of sound, transverse speed of sound: AM05, from the elastic constants"], "in_general": "The elastic constants, from strained cells in the ground state's own method, give the speeds and the Debye temperature. Cahill's model gives the conductivity of a glass, and Slack's formula a rough one for the crystal, with no scattering calculated and the anharmonicity guessed from Poisson's ratio. In our test on 51 measured crystals, with r²SCAN's elastic constants, Slack's was typically off by a factor of 2.6, either way. The ground state's own program gives the stresses. Our own scripts fit the elastic constants to them, and apply the published formulas."}, "values": {"longitudinal_sound_speed_of_a_polycrystal_in_km/s": 2.14, "shear_sound_speed_of_a_polycrystal_in_km/s": 1.15, "Debye_mean_of_the_sound_speeds_in_km/s": 1.27, "highest_sound_speed_in_any_direction_in_km/s": 2.75, "lowest_sound_speed_in_any_direction_in_km/s": 1.01, "acoustic_impedance_of_a_polycrystal_in_MRayl": 17.7, "Debye_temperature_from_the_elastic_constants_in_K": 124, "least_lattice_thermal_conductivity_at_300_K_by_Cahill's_model_in_W/(m_K)": 0.26, "lattice_thermal_conductivity_at_300_K_by_Slack's_formula_in_W/(m_K)": 0.7}, "structure": {"cell": {"a": 8.063, "c": 7.007}, "sites": [["Tl", "4a", 0, 0, 0.25], ["Tl", "4b", 0, 0.5, 0.25], ["Se", "8h", 0.1794, 0.6794, 0]], "relaxed_in": "AM05", "starting_structure": "a measured one from the Crystallography Open Database"}, "notes_on_the_results": {"notes": ["Sound, from the elastic constants by VASP's AM05: in a polycrystal 2.14 km/s lengthwise and 1.15 in shear, from a bulk modulus of 23.3 GPa, a shear modulus of 11.0 GPa and a density of 8.26 g/cm³. Its acoustic impedance is 17.7 MRayl.", "The three waves' speeds in km/s are 2.08, 1.12 and 1.01 along a; 2.75, 1.01 and 1.01 along c. Over all directions they range from 1.01 to 2.75.", "Debye temperature: 124 K, from a mean speed of 1.27 km/s, which is over the single crystal's directions and weights the slowest waves most.", "Cahill's model gives 0.26 W/(m K) at 300 K for the conductivity that its lattice would have as a glass, which is roughly the least that it could have.", "Slack's formula gives 0.7 W/(m K) at 300 K, for 8 atoms in the primitive cell and a Grüneisen parameter of 1.75, which is only guessed from Poisson's ratio, 0.30. No scattering of phonons was calculated."]}, "run_times": {"this_calculation": ["The learned potential PET-OMat, finite-difference Hessian to precondition DFT's relaxation, 4 runs (8 atoms): 10 to 12 s each on 4 vCPUs (AMD EPYC), summing to 45 s.", "VASP, AM05 relaxation in a fixed cell for the elastic constants, 4 runs (8 atoms, 10×10×10 k-mesh): from 5.4 min (3 steps) to 11 min (4 steps) on 16 vCPUs, summing to 36 min.", "Together these used 9.8 vCPU-hours."]}}